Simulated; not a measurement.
{"material": "Ag(111) on SiO₂(110) (rutile structure)", "family": "metal films on oxides and halides", "design": {"metal": "Ag(111)", "substrate": "r-SiO2(110)"}, "interface": "Ag(111) on SiO₂(110) (rutile structure)", "metal_structure": "fcc", "model": "A clean film on a clean face, at 0 K. It is strained to a common cell with at least six of its atoms to a layer, and never to a smaller one or a multiple of that, even where the two lattices match, so it usually meets the face at many different sites. The work of adhesion is the work to part them, or twice the metal's surface energy if that is less. The contact angle follows from it by the Young–Dupré equation.", "method": "r²SCAN+rVV10 with PAW at 450 eV, in the DFT code. The learned potential PET-MAD searched for the face's reconstruction and the film's placing, and DFT relaxed the lowest that it found, with the ceramic's lower half held and the film's outer layers rigid. There is no dipole correction. The ceramic's surface energy is the mean for slabs of six and of seven layers, which give 1.68 and 1.69 J/m², by r²SCAN+rVV10, with its own PAW datasets and a smooth cutoff centred on 540 eV. Those two had every atom free, 0.05 eV of smearing and a dipole correction. Each material's crystal, the ceramic's surface energy, the metal's and an insulator's band edges were calculated once beforehand, and aren't among this design's timed runs. The crystals and edges are from the DFT code, and a surface energy whose method isn't given above is from the DFT code.", "check_against_measurements": {"summary": "The work of adhesion was compared with published wetting, mostly read at second hand (Harding 1970, Ogino 1973, Li 1992, Gladkikh 2015, and others). Nearly all is of liquid drops, whose works were divided by 0.78, the median ratio of the liquids' measured tensions to the calculated surface energies. On 46 pairs, changes were 0.73 J/m² off, against 0.84 for predicting none, but changes of substrate alone were no better than predicting none, and Fe, Co and Ni on silica came out about 1 J/m² too low. So the least change is supported only for a change of metal. A single contact angle, fitted to all pairs, does better, at 0.60. Pairs that reacted in the laboratory were left out, though some are allowed here, such as Ti on MgO. The angle was not scored, and the height and the barrier are unchecked. Three pairs that were found later, on Y₂O₃ and BaTiO₃, were missed by 0.4 to 0.6 J/m², and leave those figures nearly as they are. Only 16 of the listed crystals were compared, so the rest are unchecked, as are films of Sb, Bi and compounds.", "properties": {"work of adhesion": {"bar": "missed, with an error in a change of 0.73 J/m² where at most 0.45 was allowed, and 73% of signs right where 80% were needed", "least_change_taken_as_resolved": "0.8 J/m²"}}, "failed": {"a work of adhesion's change between two substrates": "an error in a change of 0.68 J/m², against a bar of 0.45 and 0.60 for predicting no change"}}, "caution": "Some of these results are doubtful; see the notes after them.", "work_of_adhesion_J_per_m2": 0.69, "work_to_part_J_per_m2": 0.69, "work_to_part_before_sides_relax_J_per_m2": 0.81, "work_to_part_by_PET_MAD_J_per_m2": 0.49, "given_back_as_sides_relax_J_per_m2": {"film": 0.02, "ceramic": 0.1}, "contact_angle_degrees": 116, "metal_surface_energy_J_per_m2": 1.24, "ceramic_surface_energy_mean_of_both_faces_J_per_m2": 1.68, "first_layer_above_highest_ceramic_atom_angstrom": 2.22, "first_layer_to_nearest_ceramic_atom": {"Ag–O": {"least_angstrom": 2.32, "mean_angstrom": 2.82, "film_atoms": 11, "film_atoms_near_the_least": 5, "near_means_within_angstrom": 0.35}, "Ag–Si": {"least_angstrom": 3.54, "mean_angstrom": 3.61, "film_atoms": 11, "film_atoms_near_the_least": 11, "near_means_within_angstrom": 0.35}}, "in_the_top_angstrom_of_a_cell_of_the_bare_face": "1 O and 1 Si", "area_angstrom2": 78.8, "film_principal_strains": [0.0483, -0.0502], "angle_as_laid_between_film_shortest_in_plane_bond_and_face_shortest_repeat_degrees": 10.5, "k_mesh": [3, 3, 1], "electron_barrier_with_HSE06_edges_eV": 2.65, "ceramic_HSE06_gap_on_its_mesh_eV": 7.74, "barrier_range_over_the_middle_atoms_eV": 2.52, "barrier_definition": "The bulk's HSE06 conduction edge, lined up on the electrostatic potential at the slab's middle atoms, less the slab's r²SCAN+rVV10 Fermi level. The range is the span of those atoms' line-ups. That span is between single sites of a thin, relaxed slab, and isn't the mean's error. In 173 test designs the innermost atoms alone moved the mean by at most about 0.25 eV.", "bulk_HSE06_and_r2SCAN_edges_seconds_on_16_CPUs": 4, "crystals": ["SiO₂ is indexed in P42/mnm, with a = 4.175 Å, c = 2.668 Å, as DFT relaxed it. It started from the Crystallography Open Database's entry 9005796, which PET-MAD relaxed first."], "structure_relaxed_by_PET_MAD": {"cell_angstrom": [[-5.905, -5.336, 0.0], [5.905, -8.004, 0.0], [0.0, 0.0, 28.779]], "elements": ["O", "O", "O", "O", "O", "Si", "Si", "Si", "Si", "Si", "O", "O", "O", "O", "O", "O", "O", "O", "O", "O", "Si", "Si", "Si", "Si", "Si", "O", "O", "O", "O", "O", "O", "O", "O", "O", "O", "Si", "Si", "Si", "Si", "Si", "O", "O", "O", "O", "O", "O", "O", "O", "O", "O", "Si", "Si", "Si", "Si", "Si", "O", "O", "O", "O", "O", "O", "O", "O", "O", "O", "Si", "Si", "Si", "Si", "Si", "O", "O", "O", "O", "O", "O", "O", "O", "O", "O", "Si", "Si", "Si", "Si", "Si", "O", "O", "O", "O", "O", "Ag", "Ag", "Ag", "Ag", "Ag", "Ag", "Ag", "Ag", "Ag", "Ag", "Ag", "Ag", "Ag", "Ag", "Ag", "Ag", "Ag", "Ag", "Ag", "Ag", "Ag", "Ag", "Ag", "Ag", "Ag", "Ag", "Ag", "Ag", "Ag", "Ag", "Ag", "Ag", "Ag", "Ag", "Ag", "Ag", "Ag", "Ag", "Ag", "Ag", "Ag", "Ag", "Ag", "Ag"], "positions_angstrom": [[2.952, -5.339, 5.5], [-2.952, -8.007, 5.5], [-2.952, -5.339, 5.5], [-2.952, -2.671, 5.5], [2.952, -8.007, 5.5], [2.953, -4.005, 6.499], [-2.952, -6.673, 6.499], [-2.952, -4.005, 6.499], [2.953, -9.341, 6.499], [2.953, -6.673, 6.499], [1.089, -4.004, 6.539], [-4.816, -6.672, 6.539], [1.089, -12.008, 6.539], [1.089, -9.34, 6.539], [1.089, -6.672, 6.539], [-1.088, -9.34, 6.538], [-1.088, -6.672, 6.538], [-1.088, -4.004, 6.538], [-1.088, -1.336, 6.538], [4.817, -6.672, 6.538], [0.0, -10.674, 6.781], [0.0, -8.006, 6.781], [0.0, -5.338, 6.781], [0.0, -2.67, 6.781], [0.0, -0.002, 6.781], [2.953, -5.337, 7.809], [-2.952, -8.004, 7.809], [-2.952, -5.337, 7.809], [-2.952, -2.669, 7.809], [2.953, -8.004, 7.809], [-0.0, -10.672, 8.478], [-0.0, -8.004, 8.478], [-0.0, -5.336, 8.478], [-0.0, -2.668, 8.478], [-0.0, -0.001, 8.478], [-0.0, -9.338, 9.617], [-0.0, -6.67, 9.617], [-0.0, -4.002, 9.617], [-0.0, -1.334, 9.617], [0.0, -12.006, 9.617], [-1.806, -9.338, 9.617], [-1.806, -6.67, 9.617], [-1.806, -4.002, 9.617], [4.099, -9.338, 9.617], [4.099, -6.67, 9.617], [1.806, -4.002, 9.617], [-4.099, -6.67, 9.617], [-4.099, -4.002, 9.617], [1.806, -9.338, 9.617], [1.806, -6.67, 9.617], [2.952, -5.336, 9.617], [-2.952, -8.004, 9.617], [-2.952, -5.336, 9.617], [-2.952, -2.668, 9.617], [2.952, -8.004, 9.617], [-0.001, -10.673, 10.78], [-0.001, -8.004, 10.78], [-0.0, -5.336, 10.78], [-0.0, -2.667, 10.781], [-0.001, -0.001, 10.781], [2.953, -5.336, 11.475], [-2.951, -8.001, 11.477], [-2.952, -5.334, 11.478], [-2.952, -2.668, 11.478], [2.952, -8.004, 11.477], [2.954, -3.998, 12.713], [-2.947, -6.664, 12.718], [-2.951, -3.999, 12.717], [2.949, -9.34, 12.719], [2.95, -6.671, 12.715], [1.099, -4.0, 12.721], [-4.809, -6.668, 12.73], [1.093, -12.006, 12.725], [1.093, -9.339, 12.725], [1.096, -6.669, 12.722], [-1.096, -9.337, 12.725], [-1.092, -6.667, 12.727], [-1.091, -4.0, 12.726], [-1.095, -1.333, 12.73], [4.808, -6.669, 12.728], [-0.002, -10.672, 12.464], [0.0, -8.003, 12.465], [0.003, -5.334, 12.464], [0.002, -2.667, 12.466], [-0.001, 0.0, 12.467], [2.951, -5.335, 13.772], [-2.945, -7.999, 13.775], [-2.943, -5.33, 13.781], [-2.955, -2.669, 13.783], [2.944, -8.006, 13.777], [-0.352, -9.462, 16.231], [-0.865, -12.347, 16.211], [1.209, -14.098, 16.198], [-2.531, -7.802, 16.154], [-3.577, -13.563, 16.145], [-1.423, -15.278, 16.174], [0.652, -17.025, 16.23], [-3.057, -10.681, 16.165], [1.791, -11.141, 16.146], [-1.999, -18.237, 16.14], [-5.763, -11.916, 16.247], [-0.844, -7.87, 18.574], [-1.369, -10.766, 18.563], [0.819, -12.428, 18.549], [2.935, -14.168, 18.527], [-4.031, -11.965, 18.54], [-1.894, -13.669, 18.541], [0.254, -15.362, 18.572], [-3.51, -9.07, 18.535], [-4.549, -14.858, 18.537], [-2.426, -16.586, 18.522], [-0.305, -18.294, 18.577], [-1.267, -6.239, 20.926], [-1.804, -9.15, 20.926], [0.344, -10.848, 20.926], [2.491, -12.545, 20.926], [-4.488, -10.362, 20.926], [-2.34, -12.06, 20.926], [-0.193, -13.758, 20.926], [1.954, -15.456, 20.926], [-5.024, -13.273, 20.926], [-2.877, -14.971, 20.926], [-0.73, -16.668, 20.926], [-0.193, -9.311, 23.279], [-0.73, -12.222, 23.279], [1.417, -13.92, 23.279], [-2.34, -7.614, 23.279], [-3.414, -13.434, 23.279], [-1.267, -15.132, 23.279], [0.88, -16.83, 23.279], [-2.877, -10.524, 23.279], [1.954, -11.009, 23.279], [-1.804, -18.043, 23.279], [-5.561, -11.737, 23.279]]}, "structure_relaxed_by_DFT": {"cell_angstrom": [[-5.905, -5.336, 0.0], [5.905, -8.004, 0.0], [0.0, 0.0, 28.779]], "elements": ["O", "O", "O", "O", "O", "Si", "Si", "Si", "Si", "Si", "O", "O", "O", "O", "O", "O", "O", "O", "O", "O", "Si", "Si", "Si", "Si", "Si", "O", "O", "O", "O", "O", "O", "O", "O", "O", "O", "Si", "Si", "Si", "Si", "Si", "O", "O", "O", "O", "O", "O", "O", "O", "O", "O", "Si", "Si", "Si", "Si", "Si", "O", "O", "O", "O", "O", "O", "O", "O", "O", "O", "Si", "Si", "Si", "Si", "Si", "O", "O", "O", "O", "O", "O", "O", "O", "O", "O", "Si", "Si", "Si", "Si", "Si", "O", "O", "O", "O", "O", "Ag", "Ag", "Ag", "Ag", "Ag", "Ag", "Ag", "Ag", "Ag", "Ag", "Ag", "Ag", "Ag", "Ag", "Ag", "Ag", "Ag", "Ag", "Ag", "Ag", "Ag", "Ag", "Ag", "Ag", "Ag", "Ag", "Ag", "Ag", "Ag", "Ag", "Ag", "Ag", "Ag", "Ag", "Ag", "Ag", "Ag", "Ag", "Ag", "Ag", "Ag", "Ag", "Ag", "Ag"], "positions_angstrom": [[2.952, -5.339, 5.5], [-2.952, -8.007, 5.5], [-2.952, -5.339, 5.5], [-2.952, -2.671, 5.5], [2.952, -8.007, 5.5], [2.953, -4.005, 6.499], [-2.952, -6.673, 6.499], [-2.952, -4.005, 6.499], [2.953, -9.341, 6.499], [2.953, -6.673, 6.499], [1.089, -4.004, 6.539], [-4.816, -6.672, 6.539], [1.089, -12.008, 6.539], [1.089, -9.34, 6.539], [1.089, -6.672, 6.539], [-1.088, -9.34, 6.538], [-1.088, -6.672, 6.538], [-1.088, -4.004, 6.538], [-1.088, -1.336, 6.538], [4.817, -6.672, 6.538], [0.0, -10.674, 6.781], [0.0, -8.006, 6.781], [0.0, -5.338, 6.781], [0.0, -2.67, 6.781], [0.0, -0.002, 6.781], [2.953, -5.337, 7.809], [-2.952, -8.004, 7.809], [-2.952, -5.337, 7.809], [-2.952, -2.669, 7.809], [2.953, -8.004, 7.809], [-0.0, -10.672, 8.478], [-0.0, -8.004, 8.478], [-0.0, -5.336, 8.478], [-0.0, -2.668, 8.478], [-0.0, -0.001, 8.478], [0.0, -9.338, 9.617], [0.0, -6.67, 9.617], [0.0, -4.002, 9.617], [0.0, -1.334, 9.617], [0.0, -12.006, 9.617], [-1.806, -9.338, 9.617], [-1.806, -6.67, 9.617], [-1.806, -4.002, 9.617], [4.099, -9.338, 9.617], [4.099, -6.67, 9.617], [1.806, -4.002, 9.617], [-4.099, -6.67, 9.617], [-4.099, -4.002, 9.617], [1.806, -9.338, 9.617], [1.806, -6.67, 9.617], [2.952, -5.336, 9.617], [-2.952, -8.004, 9.617], [-2.952, -5.336, 9.617], [-2.952, -2.668, 9.617], [2.952, -8.004, 9.617], [-0.001, -10.671, 10.759], [-0.0, -8.003, 10.759], [0.001, -5.335, 10.759], [0.001, -2.667, 10.76], [-0.0, 0.0, 10.76], [2.952, -5.335, 11.42], [-2.952, -8.002, 11.421], [-2.952, -5.334, 11.423], [-2.952, -2.668, 11.423], [2.953, -8.004, 11.421], [2.954, -3.998, 12.671], [-2.948, -6.663, 12.674], [-2.951, -3.998, 12.676], [2.949, -9.339, 12.675], [2.95, -6.67, 12.671], [1.107, -3.999, 12.66], [-4.798, -6.666, 12.66], [1.105, -12.003, 12.658], [1.105, -9.337, 12.655], [1.106, -6.668, 12.657], [-1.106, -9.336, 12.658], [-1.104, -6.667, 12.657], [-1.104, -4.0, 12.658], [-1.105, -1.333, 12.66], [4.799, -6.669, 12.66], [-0.0, -10.67, 12.49], [0.0, -8.002, 12.49], [0.001, -5.333, 12.49], [0.001, -2.665, 12.492], [0.0, 0.002, 12.492], [2.952, -5.334, 13.703], [-2.95, -7.998, 13.707], [-2.949, -5.33, 13.718], [-2.954, -2.667, 13.719], [2.949, -8.004, 13.71], [-0.317, -9.461, 15.87], [-0.824, -12.348, 15.894], [1.21, -14.128, 15.927], [-2.498, -7.807, 16.004], [-3.574, -13.602, 15.994], [-1.381, -15.281, 15.92], [0.666, -17.047, 15.899], [-3.036, -10.704, 16.023], [1.781, -11.185, 15.945], [-1.952, -18.231, 15.953], [-5.737, -11.926, 15.873], [-0.806, -7.869, 18.266], [-1.335, -10.765, 18.265], [0.816, -12.468, 18.279], [2.942, -14.174, 18.266], [-4.034, -11.99, 18.285], [-1.869, -13.67, 18.256], [0.268, -15.391, 18.28], [-3.504, -9.083, 18.281], [-4.556, -14.893, 18.279], [-2.415, -16.589, 18.251], [-0.277, -18.307, 18.271], [-1.281, -6.23, 20.61], [-1.818, -9.14, 20.61], [0.33, -10.838, 20.61], [2.477, -12.536, 20.61], [-4.502, -10.353, 20.61], [-2.354, -12.051, 20.61], [-0.207, -13.748, 20.61], [1.94, -15.446, 20.61], [-5.038, -13.263, 20.61], [-2.891, -14.961, 20.61], [-0.744, -16.659, 20.61], [-0.207, -9.302, 22.962], [-0.744, -12.212, 22.962], [1.403, -13.91, 22.962], [-2.354, -7.604, 22.962], [-3.428, -13.425, 22.962], [-1.281, -15.123, 22.962], [0.867, -16.821, 22.962], [-2.891, -10.515, 22.962], [1.94, -11.0, 22.962], [-1.818, -18.033, 22.962], [-5.575, -11.727, 22.962]]}, "notes_on_the_results": {"warnings": ["The film lies on a thinner slab than the surface energy is for, and wasn't tried on a thicker one."]}, "run_times": ["search of a film's placings with PET-MAD (134 atoms): 73 s on 16 vCPUs (AMD EPYC).", "r²SCAN+rVV10 relaxation of a slab, 5 runs (44 to 134 atoms): 56 to 333 s each on 16 vCPUs (AMD EPYC, Intel Xeon).", "r²SCAN+rVV10 levels of a slab (134 atoms): 217 s on 16 vCPUs (Intel Xeon)."]}